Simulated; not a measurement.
{"formula": "Mn5Si2", "space_group": "P4_12_12", "property": "a calculation that gave no result", "of": {"calculation": "the phonons' Boltzmann equation", "settings": {"functional": "r2SCAN", "temperature": 300, "grain": 100}}, "method": {"name": "the phonons' Boltzmann equation, for the crystal as relaxed in r²SCAN", "program": "dft"}, "notes": ["The remaining notes are on the crystal's structure and ground state.", "r²SCAN can give a metal moments that are too large, or that the real one lacks, and can choose the wrong order.", "r²SCAN's large moments on Mn made several metals' volumes over 5% too large in our tests."], "caution": "The crystal's structure or ground state is in some doubt; see the notes after the results.", "structure": {"cell": {"a": 8.961, "c": 8.917}, "sites": [["Mn", "4a", 0.05, 0.05, 0], ["Mn", "4a", 0.3569, 0.3569, 0], ["Mn", "8b", 0.0112, 0.6008, 0.829], ["Mn", "8b", 0.0468, 0.1256, 0.2873], ["Mn", "8b", 0.0783, 0.315, 0.8334], ["Mn", "8b", 0.1766, 0.7752, 0.601], ["Si", "8b", 0.029, 0.2306, 0.542], ["Si", "8b", 0.1069, 0.3076, 0.1066]], "relaxed_in": "r²SCAN", "starting_structure": "a measured one from the Crystallography Open Database"}, "ground_state": {"method": "r²SCAN", "program": "dft", "energy_above_hull_meV_per_atom": 74, "magnetic_order": "ferrimagnetic", "kind_of_order_is_decided_in_this_method": false}, "notes_on_the_results": {"notes": ["The conductivity isn't settled, since in 2 of the first 2 pairs of displaced supercells the electrons settled with other magnetic moments than the crystal's at rest. The supercells have other k-points and another smearing than the ground state, which can change a metal's moments too.", "The remaining notes are on the crystal's structure and ground state.", "The magnetic order is undecided, since the lowest states are too close to rank with confidence.", "A non-collinear magnetic order, of which none was calculated, is likely to be lower.", "In its magnetic order, a distortion shifts atoms by up to 0.06 Å, which is averaged out in the structure that is given."]}, "run_times": {"this_calculation": ["Drawing of randomly displaced supercells: 4 s on 4 vCPUs (AMD EPYC).", "r²SCAN single point, 4 runs (spin-polarised): from 15 min (168 atoms, 12 k-points) to 22 min (280 atoms, 2×2×2 k-mesh) on 16 vCPUs (AMD EPYC), summing to 79 min.", "Together these used 21 vCPU-hours."]}}